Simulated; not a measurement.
{"formula": "MoSe2", "space_group": "P6_3/mmc", "property": "point defect", "of": {"defect": "F on Se's site"}, "method": {"name": "HSE06 supercell at one k-point, with the atoms relaxed from where r²SCAN+rVV10 left them after a search in PBEsol, and corrected for its size, with r²SCAN+rVV10's changes of energy in a larger supercell of 114 atoms", "program": "VASP 6.6.1, with our DFT code for the band gap and the permittivities, and pydefect 0.10.1 for the correction", "known_error": "Twenty donors' levels were 0.13 eV from measured ones on average, but the eight deeper than 0.1 eV were 0.3 off and the worst 1.2; those tests had no larger supercell and no relaxation in the hybrid."}, "notes": ["Charges from +1 to −1 were calculated, in a supercell of 54 atoms whose images lie 9.9 Å apart. There, at one mean-value k-point, away from Γ, VASP relaxed eight defect structures with PBEsol, and then, with r²SCAN+rVV10, the best at each charge that the defect held. A relaxation stops, often at its first step in the second functional, once it is predicted to gain under 4 meV more in the first or 8 meV in the second, and that gain is counted. One that runs out of steps may have up to 50 meV left. The size correction (after Kumagai and Oba) uses a static permittivity of 6.8 to 16.4 by axis.", "Only the nearest neighbours are listed, so longer bonds may be left out."], "caution": "The crystal's structure or ground state is in some doubt; see the notes after the results.", "structure": {"cell": {"a": 3.305, "c": 13.092}, "sites": [["Mo", "2c", "1/3", "2/3", 0.25], ["Se", "4f", "1/3", "2/3", 0.6234]], "relaxed_in": "r²SCAN+rVV10", "starting_structure": "a calculated one from the Materials Project"}, "values": {"host_band_gap_eV": 1.41, "stable_charges": [1, 0], "transition_levels": [{"charges": "+1/0", "above_valence_band_eV": 0.6, "below_conduction_band_eV": 0.81}], "capture_of_a_carrier": {"charge_before": 1, "captures": "electron", "zero_phonon_line_eV": 0.81, "relaxation_energy_eV": 0.34, "mean_phonon_energy_meV": 16, "huang_rhys_factor": 21.6, "classical_barrier_to_nonradiative_capture_eV": 0.16, "emission_peak_if_radiative_eV": 0.47, "emission_width_at_300_K_eV": 0.32}}, "ground_state": {"method": "r²SCAN+rVV10", "program": "our DFT code", "energy_above_hull_meV_per_atom": 0, "magnetic_order": "none"}, "notes_on_the_results": {"notes": ["VASP then relaxed the perfect cell and four of the defect's structures in HSE06, on the same lattice but without dispersion forces. The perfect cell's atoms moved by up to 0.03 Å, which gained 0.18 eV, and the defect's structures were given the same moves beforehand. The valence-band top is the perfect cell's highest level, moved by r²SCAN's step from its k-point to the true top. The gap of 1.41 eV is HSE06's by our DFT code on r²SCAN's structure, plus the 0.02 eV by which relaxing widened it at the cell's k-point.", "With r²SCAN+rVV10, VASP also relaxed the states that are stable or nearly so in a larger supercell, of 114 atoms whose images lie 14.4 Å apart, and corrected them likewise. That changed their energies by −0.09 eV at +1, +0.01 eV at 0 and −0.06 eV at −1. HSE06 wasn't run in that cell, and its energies at those charges are given the same changes. A still larger cell might move a level by up to as much again, either way.", "As the Fermi level rises through the gap, the defect's charge goes from +1 to 0. (+1/0) lies 0.60 eV above the valence-band top and 0.81 eV below the conduction-band bottom. No negative state was found to be stable in the gap (though the crossing (0/−1) lies only 0.02 eV inside the conduction band).", "Counting from the valence-band top, the study from r²SCAN+rVV10's energies, in HSE06's gap of 1.39 eV on r²SCAN's structure, has (+1/0) at 0.76 eV; (0/−1) at 1.36 eV.", "At a charge of +1, it has 3 Mo at 2.21 Å, where Se had 3 Mo at 2.51 Å, and lies 0.5 Å off the site. At a charge of 0, with one unpaired electron and 77% of the atoms' spin on one Mo, it has 2 Mo at 2.15 Å, where Se had 3 Mo at 2.51 Å, and lies 0.5 Å off the site.", "The defect's own relaxation in HSE06 gained 0.00 eV at +1, 0.01 eV at 0 and 0.01 eV at −1.", "At a charge of +1 the defect can capture an electron from the conduction-band bottom, which frees 0.81 eV. The atoms then move, by 3.0 amu^½ Å in mass-weighted distance, and give 0.34 eV to phonons, so the emission peaks at 0.47 eV. By the forces that set off that motion, the phonons' mean energy is 16 meV, and so the Huang–Rhys factor is 22. That makes the band 0.17 eV wide at half its height in the cold, and 0.32 eV at 300 K. The two states' parabolas cross 0.16 eV up, which is the classical barrier to capture without light. Any error in HSE06's gap passes into these energies. Stiff modes rule the phonons' mean energy, so the Huang–Rhys factor is a lower bound. In our one test, HSE06 put the emission of C in GaN 0.6 eV too low.", "The remaining notes are on the crystal's structure and ground state.", "At its size, the gap in r²SCAN+rVV10 is typically 20 to 40% too narrow, by our tests, and can be under half the real one."]}, "run_times": {"this_property": ["Our DFT code, r²SCAN single point, 2 runs (6 atoms): 9 s (98 k-points) and 13 s (363 k-points) on 4 vCPUs (Intel Xeon).", "Our DFT code, r²SCAN single point with band energies, 3 runs (6 atoms): from 6 s (243 k-points, bands at 4 k-points) to 12 s (98 k-points, bands at 18 k-points) on 4 vCPUs, summing to 26 s.", "Our DFT code, HSE06 single point with band energies (6 atoms, 128 k-points, bands at 3 k-points): 28 s on 16 vCPUs (AMD EPYC).", "Our DFT code, r²SCAN DFPT Γ-point phonons, permittivity and Born charges with their ground state (6 atoms, 300 k-points, 300-point k-mesh for the density and further k-points of its own for the field's response): 25 s on 16 vCPUs (AMD EPYC).", "pydefect, finite-size charge corrections, 16 runs: 2 to 5 s each on 4 vCPUs, summing to 44 s.", "Its runs, timed or not, include those on the perfect crystal, and the semilocal search for the defect's structures."]}}